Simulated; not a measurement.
{"formula": "Ag3TeBr2Cl6", "space_group": "C2/m", "property": "a calculation that gave no result", "of": {"calculation": "the spins' linear response", "settings": {"transition": "Curie", "functional": "r2SCAN"}}, "method": {"name": "the spins' linear response, for the crystal as relaxed in r²SCAN+rVV10", "program": "dft"}, "notes": ["The remaining notes are on the crystal's structure and ground state.", "Without a U, r²SCAN+rVV10 can turn an insulating oxide or halide with moments into a metal.", "r²SCAN+rVV10 can give a metal moments that are too large, or that the real one lacks, and can choose the wrong order."], "caution": "The crystal's structure or ground state is in some doubt; see the notes after the results.", "structure": {"cell": {"a": 13.548, "b": 7.618, "c": 5.933, "beta": 93.17}, "sites": [["Ag", "2a", 0, 0, 0], ["Ag", "4f", 0.25, 0.25, 0.5], ["Te", "2d", 0, 0.5, 0.5], ["Br", "4i", 0.1727, 0, 0.2263], ["Cl", "4i", 0.3547, 0, 0.7559], ["Cl", "8j", 0.0833, 0.2563, 0.7429]], "relaxed_in": "r²SCAN+rVV10", "starting_structure": "a calculated one from the Alexandria database"}, "ground_state": {"method": "r²SCAN+rVV10", "program": "dft", "energy_above_hull_meV_per_atom": 42, "magnetic_order": "ferromagnetic", "kind_of_order_is_decided_in_this_method": false}, "notes_on_the_results": {"notes": ["The calculation in r²SCAN gave no ordering temperature. In this calculation the moments die, so there is nothing to couple.", "The remaining notes are on the crystal's structure and ground state.", "The magnetic order is undecided, since the lowest states are too close to rank with confidence.", "The ground state's Fermi level lies about 0.5 eV below a gap of about 1.5 eV, with 1 hole between them for every 12 atoms."]}, "run_times": {"this_calculation": ["r²SCAN single point (12 atoms, 48 k-points, spin-polarised, light settings): 20 s on 4 vCPUs (Intel Xeon)."]}}